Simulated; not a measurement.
{"formula": "Er5Tl3", "space_group": "P6_3/mcm", "property": "relaxed structure and formation energy", "method": {"name": "r²SCAN", "program": "our DFT code", "known_error": "On compounds of trivalent lanthanides with 4f in the core in our tests, it missed measured volumes by 1.5% and five formation enthalpies by 0.1 eV per atom on average. Its competing phases and elements may have used one too. Put on one zero, their energies agreed within 0.13 meV per atom in nine of ten, but about one magnetic run in fifty ended in another state."}, "notes": ["A learned potential took the relaxation's first steps, and DFT finished it. No distortion of lower symmetry was looked for, except any that an order of spins or orbitals brings, so the crystal may be unstable against one.", "The values with spin–orbit coupling rest on a further run, with no atom moved. All the others leave it out. In our tests on six compounds, our DFT code and VASP differed by 0.01 eV per atom on average in the coupling's effect on the formation energy. The coupling's change in the states at the Fermi level is from a coarse mesh of k-points, which in our tests left it up to 0.06 per eV per atom off.", "The hull is built from a list of measured and predicted phases of these elements, in the same method. Most of those were relaxed by a learned potential and then loosely by DFT, which in a few left the potential's cell as it was.", "The states at the Fermi level are averaged over about 0.1 eV.", "A label such as Er1 counts that element's sites, in the structure's order.", "Er is calculated as trivalent, with its 4f electrons held in the core, so their moment and levels are left out. Its PAW file is pslibrary's, regenerated with an added f projector that was set by agreement with VASP.", "Its values with spin–orbit coupling are our DFT code's without it, plus the changes that VASP finds in r²SCAN, since our DFT code can't add it with our PAW files that hold 4f electrons in the core."], "structure": {"cell": {"a": 8.875, "c": 6.553}, "sites": [["Er", "4d", "1/3", "2/3", 0], ["Er", "6g", 0.2365, 0, 0.25], ["Tl", "6g", 0.5981, 0, 0.25]], "relaxed_in": "r²SCAN", "before_relaxation": {"source": "a calculated one from the Materials Project", "space_group": "P6_3/mcm", "cell": {"a": 8.873, "c": 6.557}, "sites": [["Er", "4d", "1/3", "2/3", 0], ["Er", "6g", 0.2357, 0, 0.25], ["Tl", "6g", 0.5982, 0, 0.25]]}}, "values": {"formation_energy_eV_per_atom": -0.421, "energy_above_hull_meV_per_atom": 6, "band_gap_eV": 0.0, "states_at_fermi_level_per_eV_per_atom": 1.0, "unenhanced_sommerfeld_coefficient_mJ_per_K2_per_mol_of_atoms": 2.37, "density_g_per_cm3": 10.77, "volume_Å3_per_atom": 27.94, "magnetic_order_without_4f_moments": "none", "formation_energy_with_spin_orbit_eV_per_atom": -0.462, "band_gap_with_spin_orbit_eV": 0.0, "states_at_fermi_level_with_spin_orbit_per_eV_per_atom": 1.0, "dimensions_of_bonding": 3, "is_polar": false, "nearest_neighbours_Å": {"Er–Tl": 3.1}, "neighbours": {"Er1": "6 Tl at 3.16 Å and 8 Er (2 at 3.28 and 6 at 3.84 Å)", "Er2": "5 Tl (2 at 3.10, 1 at 3.21 and 2 at 3.59 Å) and 10 Er (2 at 3.63, 4 at 3.84 and 4 at 3.89 Å)", "Tl": "9 Er at 3.10 to 3.59 Å and 2 Tl at 3.71 Å"}, "lowest_mixture_of_other_formulas": [{"formula": "Er3Tl2", "space_group": "I4/mcm", "share_of_atoms": 0.938, "formation_energy_eV_per_atom": -0.456, "structure_is_by_analogy": true}, {"formula": "Er", "share_of_atoms": 0.062}], "energy_above_that_mixture_meV_per_atom": 6}, "notes_on_the_results": {"notes": ["The formation energy is relative to hcp Er (with weak ferromagnetic 5d moments in r²SCAN; another order or stacking of that metal may lie slightly lower) and hcp Tl.", "An estimate puts this formula's other structure higher. It rests on a stored DFT result in our DFT code's r²SCAN+rVV10, shifted by a fit to the scale of our DFT code's r²SCAN. Only the shift depends on a structure that a learned potential relaxed. The nearest is in space group I4/mcm, and is estimated to lie about 20 meV per atom higher.", "The relaxed crystal is itself among the listed phases, one from the Materials Project, and the Materials Project or the COD lists a sample in its space group.", "Formation energies here have false steps from one lanthanide to the next. The energy above the hull mostly cancels these steps. These calculations overstate the lanthanides' contraction. In our r²SCAN tests against measured cells, insulators' volumes were typically 2% too large with Pr or Nd and 1 to 2% too small with Dy to Tm, against 0.5% too large with Y, La or Lu.", "No lower state came from starting with parallel or opposed spins.", "Its lanthanide's own metal may have a lower magnetic order or stacking than we have counted, which could raise the energy above the hull slightly.", "In r²SCAN the crystal came out without moments, but a metal with much Er can have a lower state with weak 5d moments, as the element has. Its formation energy, and any height above the hull, would then be slightly too high."]}, "run_times": {"relaxation_and_ground_state": ["The learned potential PET-OMat, first guess at the structure, which DFT may not use (16 atoms): 7 s on 4 vCPUs (AMD EPYC).", "Our DFT code, r²SCAN single point, 7 runs (16 atoms): from 14 s (96 k-points, light settings) to 81 s (96 k-points, spin-polarised, light settings) on 4 vCPUs (AMD EPYC), summing to 5.1 min.", "Our DFT code, r²SCAN single point, 10 runs: from 14 s (16 atoms, 288 k-points) to 65 s (16 atoms, 96 k-points, spin-polarised, light settings) on 16 vCPUs (AMD EPYC), summing to 6.6 min.", "Our DFT code, r²SCAN relaxation (16 atoms, 150 k-points, 4 steps): 10 s on 16 vCPUs (AMD EPYC).", "Our DFT code, r²SCAN single point with band energies (16 atoms, 150 k-points, bands at 68 k-points): 21 s on 16 vCPUs (AMD EPYC)."]}}